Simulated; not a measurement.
{"material": "amorphous SiO₂/largely crystalline HfO₂ with an oxide layer of 75% Y and 25% Ge", "family": "dipole layers between amorphous silica and largely crystalline hafnia", "design": {"dopant": "Y", "codopant": "Ge", "share": 25}, "added_cations_1e14_per_cm2": {"Ge": 1.81, "Y": 5.44}, "method": "Learned potentials made this structure. NEP89 quenched the two films, and PET-MAD relaxed them, and then, with every mass set to 25 u, melted the middle of the stack at 5000 K, held it at 3200 K for 4.5 ps, cooled it to 1400 K in 9 ps and then to 100 K, and relaxed it. r²SCAN at 500 eV (PAW, Γ point, dipole correction) then relaxed it for up to 12 steps, towards 0.12 eV/Å. Atoms tagged 0 stayed where the potentials put them, and those tagged 2 moved as one body. The undoped stacks' and crystalline oxides' values were calculated beforehand in the DFT code, with the same PAW files. A threshold shift is the vacuum step of a blank, which is the same stack with a layer of HfO₂, less this stack's.", "check_against_measurements": "This method missed its check: for six elements, differences between mean shifts were 0.32 V off, where 0.25 was allowed and predicting no change gives 0.44. That supports a large change's direction, and not its size. The other quantities are unchecked. No measured shift was compared for Ge. Measured with Y alone, in other stacks: −0.14 V for 0.1 nm of its oxide, and −0.22 V for 0.7 nm (Zheng et al., IEEE Transactions on Electron Devices, 2022).", "limits": "There is no silicon channel, gate metal or fixed charge, and the layer was put at the interface by hand. The potentials have no explicit long-range electrostatics. PET-MAD's energies favour large dipoles more than r²SCAN's do, so it probably exaggerates differences between layers. The slab's free faces can set its gap. The melt's height is fixed by an assumed volume for each oxide, which the added thickness mostly repeats.", "note": "This is one small glass. Its step scatters from glass to glass by 0.6 to 1.2 V, depending on the layer, so only the mean of many is a prediction. A state's shares are as the DFT code divides it among the atoms, and another division would give other shares.", "zero_of_the_shifts": "The blank only adds HfO₂ to HfO₂, which should shift nothing, yet its vacuum step lies 0.26 ± 0.05 V from that of the stack with no layer, for an unknown cause. So the zero of these shifts is unsure by about that much, and those from the blank were mostly more negative than the measured ones.", "threshold_shift_of_all_cells_V": {"mean": -0.322, "standard_error": 0.075, "cells": 128, "mean_from_the_stack_with_no_layer": -0.057}, "r2SCAN": {"vacuum_step_hafnia_less_silica_eV": -1.839, "slab_gap_eV": 3.825, "highest_filled_state_shares": {"O": 0.95, "Si": 0.01, "Hf": 0.02, "Y": 0.01, "Ge": 0.01}, "lowest_empty_state_shares": {"O": 0.5, "Si": 0.0, "Hf": 0.31, "Y": 0.04, "Ge": 0.15}, "threshold_shift_V": 0.143, "largest_force_left_eV_per_angstrom": 0.483, "dopants": {"Ge": {"effective_coordination_number": 4.45, "oxygen_bond_angstrom": 1.807, "share_of_its_oxygens_on_Si": 0.11, "share_of_its_oxygens_on_Hf": 0.67}, "Y": {"effective_coordination_number": 5.45, "oxygen_bond_angstrom": 2.286, "share_of_its_oxygens_on_Si": 0.38, "share_of_its_oxygens_on_Hf": 0.54}}, "Si_O_Si_bridges": 43, "oxygens_on_one_Si": 10, "O_O_bonds": 0}, "structure_from_the_learned_potentials": {"cell_angstrom": [10.5, 10.5, 29.0], "elements": "O O O O O Si Si O O O O O O O Si O O Si O O O Si Si Si Si O O Si O O O Si O Si O O O O O O O Si O O O Si O Si O O Si Si O O Si O Si O O Si Si O O O Si O Si O O Si O Si O O O O Hf Hf O Hf Hf O O O O O O O O Hf O O Hf Hf O Hf O Hf Hf O O O Hf O Hf Hf O Hf O Hf O O O O Hf O Hf Hf O Hf O Hf O Hf O O O O O O O O O O O O O O O Hf Hf Hf O O O O O O Y Y Ge O Y O O O O Y Y O O Ge Y O O", "tags": "000100001100000111100001011101001111100100100110101111101101001110011110211212212211111222212122211111211222112122121222111211122212112221212112111111111111111111111", "positions_angstrom": [[8.595, 2.858, 5.087], [7.49, 2.323, 7.397], [4.572, 2.184, 7.681], [4.675, 6.017, 11.762], [8.938, 7.068, 8.338], [7.246, 3.088, 5.988], [4.482, 1.883, 6.092], [7.182, 4.684, 6.27], [7.796, 2.904, 11.458], [5.223, 10.243, 8.982], [0.291, 10.341, 7.751], [3.583, 8.041, 5.635], [9.866, 8.601, 6.045], [5.073, 6.066, 6.199], [10.054, 2.414, 5.689], [10.059, 4.331, 11.357], [1.973, 5.481, 11.832], [4.794, 1.355, 9.055], [1.238, 9.163, 12.22], [5.875, 2.416, 5.408], [7.478, 7.368, 6.237], [3.532, 6.531, 6.239], [8.811, 2.454, 8.319], [4.866, 7.326, 12.639], [6.568, 6.095, 6.774], [8.754, 3.782, 9.17], [1.207, 1.264, 11.557], [2.86, 9.042, 11.968], [2.935, 6.519, 7.76], [3.442, 4.857, 9.756], [10.207, 0.818, 5.351], [3.209, 9.513, 6.222], [3.816, 3.639, 12.109], [0.337, 10.462, 11.59], [7.334, 4.524, 18.25], [3.286, 0.909, 9.623], [8.923, 1.142, 9.204], [2.65, 5.409, 5.425], [6.499, 6.269, 8.394], [5.735, 2.139, 10.083], [4.184, 0.282, 5.847], [2.167, 3.931, 5.966], [0.959, 5.644, 9.434], [8.343, 9.506, 7.864], [10.048, 2.59, 7.299], [7.71, 6.749, 9.423], [5.772, 1.755, 12.734], [9.527, 10.202, 8.761], [7.853, 5.605, 10.587], [0.786, 3.398, 5.263], [3.473, 4.976, 11.382], [9.677, 0.263, 14.472], [10.139, 9.784, 10.245], [3.093, 8.742, 10.356], [0.563, 5.595, 11.019], [2.064, 4.099, 7.601], [3.637, 9.808, 9.263], [3.36, 7.865, 13.021], [1.741, 9.798, 5.627], [8.576, 4.135, 10.727], [8.673, 8.107, 7.069], [3.147, 9.31, 7.825], [10.271, 6.888, 11.463], [5.661, 7.153, 14.067], [7.024, 9.074, 11.48], [3.262, 2.797, 5.562], [2.335, 5.307, 8.671], [7.518, 8.156, 10.224], [7.132, 0.165, 11.18], [6.638, 1.724, 11.392], [7.804, 8.738, 12.866], [0.245, 10.005, 6.161], [3.944, 2.79, 23.846], [10.176, 4.838, 18.29], [5.006, 2.853, 20.181], [1.503, 2.789, 23.907], [8.875, 1.041, 19.706], [2.652, 4.539, 23.481], [9.152, 8.039, 21.893], [1.045, 9.789, 18.35], [0.064, 6.288, 22.383], [9.193, 9.794, 23.843], [5.038, 6.332, 20.243], [2.32, 9.435, 16.6], [9.68, 9.218, 15.058], [5.066, 9.729, 20.195], [8.161, 0.775, 14.831], [9.192, 2.793, 23.845], [6.751, 2.791, 23.9], [2.651, 1.039, 23.48], [6.432, 1.041, 22.082], [0.554, 0.988, 14.974], [7.898, 4.54, 23.474], [3.537, 4.647, 19.857], [1.503, 9.787, 23.906], [0.066, 2.79, 22.377], [9.155, 1.047, 21.889], [2.326, 0.961, 15.926], [3.567, 1.081, 19.744], [7.719, 2.742, 19.955], [2.236, 1.019, 18.081], [10.207, 0.834, 18.16], [2.651, 8.038, 23.483], [3.761, 1.339, 14.712], [3.634, 4.316, 16.623], [5.314, 6.291, 22.373], [6.428, 4.541, 22.083], [7.899, 8.04, 23.475], [4.792, 7.936, 18.154], [6.188, 2.765, 18.474], [3.904, 1.041, 21.895], [2.4, 6.53, 19.858], [6.752, 6.291, 23.898], [3.945, 9.793, 23.852], [8.941, 8.082, 19.733], [3.903, 8.045, 21.896], [3.778, 8.067, 19.873], [7.901, 1.041, 23.472], [1.18, 1.04, 22.091], [0.067, 9.788, 22.376], [10.29, 6.269, 20.306], [8.788, 4.505, 19.787], [7.784, 9.805, 19.917], [5.314, 2.79, 22.374], [6.687, 4.224, 14.425], [7.558, 8.11, 18.126], [2.532, 2.874, 19.857], [1.178, 4.541, 22.095], [1.505, 6.288, 23.913], [3.947, 6.291, 23.849], [4.916, 0.998, 18.338], [6.752, 9.792, 23.901], [3.479, 5.995, 15.744], [0.273, 7.772, 18.312], [9.149, 4.547, 21.89], [3.901, 4.545, 21.893], [9.193, 6.29, 23.854], [10.21, 2.802, 20.187], [1.18, 8.035, 22.094], [6.28, 9.875, 18.38], [5.313, 9.792, 22.377], [6.372, 6.333, 18.446], [4.765, 4.757, 18.3], [6.43, 8.042, 22.084], [9.75, 0.014, 12.825], [5.857, 9.583, 16.326], [7.401, 1.087, 18.098], [3.71, 10.297, 12.327], [0.94, 2.879, 18.312], [6.207, 2.093, 14.771], [0.877, 6.13, 18.849], [5.286, 3.042, 16.566], [4.142, 8.009, 15.994], [2.164, 2.97, 16.352], [10.322, 9.707, 20.158], [5.538, 8.495, 11.771], [6.275, 6.491, 16.388], [9.782, 7.91, 13.16], [7.507, 8.822, 15.176], [8.344, 6.73, 14.574], [2.171, 4.888, 18.163], [6.849, 5.852, 14.836], [3.129, 1.748, 12.534], [7.797, 6.353, 19.953], [2.508, 9.655, 19.731]]}, "structure_after_r2SCAN": {"cell_angstrom": [10.5, 10.5, 29.0], "elements": "O O O O O Si Si O O O O O O O Si O O Si O O O Si Si Si Si O O Si O O O Si O Si O O O O O O O Si O O O Si O Si O O Si Si O O Si O Si O O Si Si O O O Si O Si O O Si O Si O O O O Hf Hf O Hf Hf O O O O O O O O Hf O O Hf Hf O Hf O Hf Hf O O O Hf O Hf Hf O Hf O Hf O O O O Hf O Hf Hf O Hf O Hf O Hf O O O O O O O O O O O O O O O Hf Hf Hf O O O O O O Y Y Ge O Y O O O O Y Y O O Ge Y O O", "tags": "000100001100000111100001011101001111100100100110101111101101001110011110211212212211111222212122211111211222112122121222111211122212112221212112111111111111111111111", "positions_angstrom": [[8.595, 2.858, 5.087], [7.49, 2.323, 7.397], [4.572, 2.184, 7.681], [4.691, 6.134, 11.25], [8.938, 7.068, 8.338], [7.246, 3.088, 5.988], [4.482, 1.883, 6.092], [7.182, 4.684, 6.27], [7.834, 2.927, 11.512], [5.246, 10.246, 8.88], [0.291, 10.341, 7.751], [3.583, 8.041, 5.635], [9.866, 8.601, 6.045], [5.073, 6.066, 6.199], [10.054, 2.414, 5.689], [10.13, 4.246, 11.33], [2.126, 5.182, 11.863], [4.958, 1.376, 9.004], [0.971, 9.136, 12.272], [5.875, 2.416, 5.408], [7.478, 7.368, 6.237], [3.532, 6.531, 6.239], [8.811, 2.454, 8.319], [4.814, 7.407, 12.193], [6.568, 6.095, 6.774], [8.737, 3.773, 9.179], [1.351, 1.083, 11.394], [2.594, 9.051, 12.052], [2.935, 6.519, 7.76], [3.432, 4.636, 9.652], [10.207, 0.818, 5.351], [3.209, 9.513, 6.222], [4.173, 3.666, 12.075], [0.243, 10.482, 11.526], [6.476, 5.344, 17.672], [3.484, 1.018, 9.727], [8.971, 1.156, 9.21], [2.65, 5.409, 5.425], [6.499, 6.269, 8.394], [5.937, 2.188, 9.953], [4.184, 0.282, 5.847], [2.167, 3.931, 5.966], [1.055, 5.723, 9.579], [8.343, 9.506, 7.864], [10.048, 2.59, 7.299], [7.72, 6.722, 9.407], [5.702, 1.576, 12.529], [9.527, 10.202, 8.761], [7.951, 5.621, 10.595], [0.786, 3.398, 5.263], [3.628, 4.883, 11.244], [9.36, 0.684, 14.192], [10.087, 9.718, 10.215], [2.961, 9.08, 10.439], [0.681, 5.504, 11.177], [2.064, 4.099, 7.601], [3.649, 9.902, 9.238], [3.263, 7.709, 12.648], [1.741, 9.798, 5.627], [8.63, 4.133, 10.738], [8.673, 8.107, 7.069], [3.147, 9.31, 7.825], [10.461, 6.709, 11.9], [5.726, 7.17, 13.47], [7.002, 9.136, 11.344], [3.262, 2.797, 5.562], [2.335, 5.307, 8.671], [7.472, 8.12, 10.176], [7.228, 0.194, 10.977], [6.741, 1.715, 11.314], [7.781, 8.841, 12.724], [0.245, 10.005, 6.161], [3.064, 3.626, 23.122], [9.303, 5.665, 17.569], [4.129, 3.592, 19.477], [0.622, 3.625, 23.182], [8.024, 1.864, 18.966], [1.771, 5.374, 22.756], [8.272, 8.874, 21.168], [0.186, 10.623, 17.543], [-0.817, 7.124, 21.658], [8.312, 10.629, 23.118], [4.16, 7.177, 19.54], [1.79, 10.258, 16.054], [9.444, 9.692, 14.917], [4.177, 10.624, 19.489], [7.815, 1.081, 14.49], [8.312, 3.629, 23.12], [5.87, 3.626, 23.175], [1.77, 1.874, 22.756], [5.551, 1.877, 21.357], [0.096, 1.604, 14.717], [7.017, 5.376, 22.749], [2.607, 5.493, 19.148], [0.622, 10.623, 23.181], [-0.815, 3.626, 21.652], [8.274, 1.882, 21.164], [1.956, 1.784, 15.453], [2.711, 1.898, 19.031], [6.866, 3.529, 19.264], [1.337, 1.859, 17.458], [9.316, 1.656, 17.426], [1.771, 8.873, 22.758], [3.486, 1.976, 14.289], [2.972, 5.259, 15.889], [4.433, 7.127, 21.648], [5.547, 5.377, 21.358], [7.018, 8.875, 22.75], [4.114, 8.859, 17.482], [5.327, 3.626, 17.792], [3.024, 1.877, 21.17], [1.555, 7.388, 19.13], [5.871, 7.127, 23.173], [3.064, 10.629, 23.127], [8.151, 8.904, 18.999], [3.022, 8.88, 21.171], [2.933, 8.931, 19.132], [7.02, 1.877, 22.747], [0.299, 1.875, 21.366], [-0.814, 10.624, 21.651], [9.46, 7.091, 19.581], [7.964, 5.308, 19.083], [6.913, 10.622, 19.128], [4.433, 3.626, 21.649], [6.805, 4.494, 14.349], [6.872, 8.905, 17.325], [1.657, 3.72, 19.11], [0.297, 5.377, 21.37], [0.624, 7.124, 23.188], [3.067, 7.127, 23.124], [3.97, 1.776, 17.496], [5.872, 10.627, 23.176], [2.627, 7.045, 15.254], [-0.555, 8.596, 17.6], [8.269, 5.382, 21.165], [3.02, 5.38, 21.168], [8.312, 7.126, 23.129], [9.362, 3.632, 19.437], [0.299, 8.87, 21.369], [5.423, 10.696, 17.638], [4.433, 10.627, 21.652], [5.53, 7.173, 17.836], [3.908, 5.543, 17.668], [5.549, 8.877, 21.359], [9.593, 0.395, 12.585], [5.318, 10.359, 15.605], [6.503, 1.962, 17.296], [3.238, 10.142, 13.044], [0.094, 3.72, 17.493], [5.807, 2.494, 14.532], [0.03, 6.95, 18.106], [4.594, 3.95, 15.871], [3.431, 9.047, 15.164], [1.62, 3.797, 15.719], [9.458, 10.551, 19.421], [5.41, 8.766, 11.512], [5.514, 6.962, 15.854], [9.627, 7.909, 13.382], [7.167, 9.312, 14.989], [8.084, 7.125, 14.798], [1.285, 5.739, 17.437], [6.608, 6.16, 14.68], [3.361, 1.686, 12.111], [6.973, 7.219, 19.283], [1.622, 10.453, 18.978]]}, "run_times": ["melt and quench of 2 cells with the learned potential PET-MAD, 64 runs (165 atoms): 2,286 to 6,324 s each on 4 vCPUs (AMD EPYC, Intel Xeon).", "r²SCAN relaxation, 128 runs (165 atoms): 93 to 1,275 s each on 16 vCPUs (AMD EPYC, Intel Xeon).", "HSE06 single point, 4 runs (165 atoms): 415 to 929 s each on 16 vCPUs (AMD EPYC, Intel Xeon)."]}